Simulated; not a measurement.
{"formula": "HoMoO4Br", "space_group": "P-1", "property": "orbital make-up of the electronic states", "method": {"name": "r²SCAN, with Löwdin's projections of the states", "program": "our DFT code", "known_error": "In our tests on 61 crystals, our DFT code and VASP agreed within 0.05 eV on a centre and 1 point on a share nine times in ten, but another choice of orbitals often changes a share by 10 to 60% of itself, and typically moves a centre by 0.1 eV, or by 0.3 for an early metal's d and 0.7 for a metal's p."}, "notes": ["Our DFT code projects the states on free atoms' orbitals, made orthogonal by Löwdin's method, and our own script averages over energy, so counts and shares are approximate.", "A shell's centre is the mean energy of the middle 80% of its filled states, over all its element's atoms, and its marks are the means around their 10% and 90% points. Its count includes its share of the bonds, so a formally empty shell has one too.", "What a shell has below the lowest energy that is counted, as in the 2s bands of N, O and F, is left out, so its count can be short.", "Energies are from the valence-band top, and states are counted down to −12 eV. A shell may have gaps between its marks, so its centre is a mean and needn't be a level. Weight in a distant band can pull a mark far out, and the centre too.", "The shares of the highest filled and the lowest empty state are means over any states that are degenerate with them. Those within 0.3 eV can differ, since a flatter band nearby can outweigh that state.", "The rest of the states lies in shells that aren't named, such as most elements' outer s, or in no orbital, as between the atoms. Most metals' empty p shells aren't projected on, so their neighbours' counts and shares take in part of that weight.", "The d shell of Ho is wide enough to take in part of the neighbours' states, so its weight in the filled states can be too high.", "These states are calculated without spin–orbit coupling, which would split Br 4p.", "The remaining notes are on the crystal's structure and ground state.", "Ho is calculated as trivalent, with its 4f electrons held in the core, so their moment and levels are left out. Its PAW file is pslibrary's, regenerated with an added f projector that was set by agreement with VASP.", "The gap in r²SCAN is usually too narrow, but the 4f levels that are left out, above all Pr's and Tb's, can really lie inside a wide gap, and make the real one narrower still."], "caution": "The crystal's structure or ground state is in some doubt; see the notes after the results.", "values": {"filled_shells": {"Ho 5d": {"electrons_per_atom": 1.2, "centre_eV": -3.87, "lower_mark_eV": -5.9, "upper_mark_eV": -1.5}, "Mo 4d": {"electrons_per_atom": 3.4, "centre_eV": -5.38, "lower_mark_eV": -6.1, "upper_mark_eV": -4.3}, "O 2p": {"electrons_per_atom": 4.7, "centre_eV": -3.72, "lower_mark_eV": -5.8, "upper_mark_eV": -2.1}, "Br 4p": {"electrons_per_atom": 5.4, "centre_eV": -1.31, "lower_mark_eV": -3.0, "upper_mark_eV": -0.6}}, "shares_within_0.3_eV_of_the_valence_band_top_percent": {"Br 4p": 92, "Ho 5d": 4, "O 2p": 2, "the rest": 2}, "shares_within_0.3_eV_of_the_conduction_band_bottom_percent": {"Mo 4d": 54, "O 2p": 27, "Ho 5d": 14, "Br 4p": 1, "the rest": 4}, "shares_of_the_highest_filled_state_percent": {"Br 4p": 93, "Ho 5d": 4, "O 2p": 2, "the rest": 1}, "shares_of_the_lowest_empty_state_percent": {"Mo 4d": 53, "O 2p": 22, "Ho 5d": 20, "Br 4p": 2, "the rest": 3}}, "structure": {"cell": {"a": 6.91, "b": 7.196, "c": 10.786, "alpha": 102.96, "beta": 107.88, "gamma": 94.94}, "sites": [["Ho", "2i", 0.1207, 0.337, 0.2339], ["Ho", "2i", 0.1641, 0.1033, 0.7317], ["Mo", "2i", 0.2258, 0.8166, 0.1335], ["Mo", "2i", 0.2714, 0.5864, 0.6264], ["O", "2i", 0.0913, 0.0103, 0.183], ["O", "2i", 0.1439, 0.6321, 0.1988], ["O", "2i", 0.1562, 0.7801, 0.7024], ["O", "2i", 0.1566, 0.7356, 0.9581], ["O", "2i", 0.1669, 0.5045, 0.449], ["O", "2i", 0.2276, 0.3966, 0.6972], ["O", "2i", 0.4632, 0.3458, 0.3318], ["O", "2i", 0.5068, 0.112, 0.7956], ["Br", "2i", 0.2371, -0.0046, 0.4784], ["Br", "2i", 0.3141, 0.2817, 0.0178]], "relaxed_in": "r²SCAN", "starting_structure": "a calculated one from the Materials Project"}, "ground_state": {"method": "r²SCAN", "program": "our DFT code", "energy_above_hull_meV_per_atom": 0, "magnetic_order_without_4f_moments": "none"}, "notes_on_the_results": {"notes": ["The remaining notes are on the crystal's structure and ground state.", "Learned potentials relaxed some other structures of this formula and put them higher, and DFT didn't calculate them, so one may still be lower."]}, "run_times": {"this_property": ["Our DFT code, r²SCAN single point with density of states (28 atoms, 48 k-points, 432-point k-mesh for the density of states): 1.8 min on 16 vCPUs (AMD EPYC)."]}}